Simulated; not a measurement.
{"formula": "Cu3Zn2Al2", "space_group": "R-3m", "property": "plasma frequency and Fermi velocity", "method": {"name": "r²SCAN", "program": "The DFT code and BoltzTraP2 26.3.1", "known_error": "In our tests on 28 metals, its plasma frequencies missed the measured ones by 13% in the median and were mostly too high, most of all in the magnets Fe and FeSn, at 1.7 and 2.6 times the measured."}, "notes": ["BoltzTraP2 interpolated the bands from 554 irreducible k-points. The sums over the Fermi surface are at 300 K, without spin–orbit coupling. The plasma frequency is Drude's, unscreened. All electrons are taken to have one mean free path λ, which isn't calculated. Correlations that make electrons heavier are left out."], "structure": {"cell": {"a": 4.104, "c": 19.898}, "sites": [["Cu", "3a", 0, 0, 0], ["Cu", "6c", 0, 0, 0.2508], ["Zn", "6c", 0, 0, 0.3796], ["Al", "6c", 0, 0, 0.1275]], "relaxed_in": "r²SCAN", "starting_structure": "a calculated one from the Alexandria database"}, "values": {"plasma_frequency_eV": 8.17, "rms_fermi_velocity_1e5_m_per_s": 11.6, "resistivity_times_mean_free_path_1e-16_ohm_m2": 8.74, "lowest_plasma_frequency_eV": 7.76, "highest_plasma_frequency_eV": 8.37, "resistivity_times_mean_free_path_along_best_axis_1e-16_ohm_m2": 8.38, "resistivity_times_mean_free_path_along_worst_axis_1e-16_ohm_m2": 9.57}, "ground_state": {"method": "r²SCAN", "program": "dft", "energy_above_hull_meV_per_atom": 34, "magnetic_order": "none"}, "notes_on_the_results": {"notes": ["The plasma frequency is 8.37 eV in the ab plane and 7.76 along c, with a root mean square of 8.17. On their own k-mesh, these sums have 0.26 states per eV and atom at the Fermi level.", "The resistivity times λ is 8.38 × 10⁻¹⁶ Ω m² in the ab plane and 9.57 along c, with a harmonic mean of 8.74.", "The remaining notes are on the crystal's structure and ground state.", "The crystal's relaxation began in space group C2/m with 7 atoms in the primitive cell, and ended within 0.03 Å of the higher symmetry of space group R-3m."]}, "run_times": {"this_property": ["r²SCAN single point with band energies, 3 runs (7 atoms, 500 k-points): from 8 s (bands at 204 k-points) to 11 s (bands at 320 k-points) on 16 vCPUs (AMD EPYC), summing to 28 s.", "BoltzTraP2, band interpolation and Boltzmann transport, 2 runs (7 atoms, 5 bands): 12 s (204 irreducible k-points) and 13 s (554 irreducible k-points) on 4 vCPUs (Intel Xeon).", "Together these used 9.1 vCPU-minutes."]}}